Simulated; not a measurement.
{"formula": "Sc7AsS5", "space_group": "Cmcm", "property": "surface energy and work function", "of": {"face": "(0 0 1)", "terminations": ["half a plane of Sc, with S at 0.81 Å beneath it as cut", "half a plane of Sc, with S at 0.75 Å and Sc at 1.70 Å beneath it as cut"]}, "method": {"name": "r²SCAN on a slab", "program": "dft", "known_error": "In our r²SCAN tests on four faces of Fe and Ni, work functions were 0.25 to 1.0 eV too low, and Fe's mean surface energy matched measurement; other magnets' are untested."}, "notes": ["The slab was started in the crystal's magnetic order, and no other was tried at the face.", "The surface stress is rough: in our test on one face of a metal, it went from 0.8 to 1.9 N/m with the mesh and the thickness.", "The cut leaves half of one plane on each side, and a face that ends in a whole plane can have very different values.", "The cut breaks 22.5 Sc–S (2.53 to 2.76 Å) and 15.8 Sc–Sc (3.59 to 3.68 Å) bonds per nm², for the two new faces together.", "The slab's two sides differ, so its energy and stress are their means, and any pair of numbers is in the order of the terminations.", "The slab is bare and stoichiometric. A learned potential (PET-OMat) chose its cut and starting positions, from which r²SCAN relaxed it, with its middle held. A reconstruction may have been missed, and no other thickness was tried."], "caution": "The crystal's structure or ground state is in some doubt; see the notes after the results.", "values": {"mean_surface_energy_J_per_m2": 1.15, "work_function_eV": [3.06, 2.22], "mean_tensile_surface_stress_averaged_over_directions_N_per_m": 0.2, "outer_atoms_move_out_from_slab_middle_A": [{"Sc": -0.37}, {"Sc": -0.34}]}, "structure": {"cell": {"a": 3.677, "b": 12.081, "c": 21.569}, "sites": [["Sc", "4c", 0, 0.4693, 0.25], ["Sc", "8f", 0, 0.0937, 0.6166], ["Sc", "8f", 0, 0.1853, 0.1782], ["Sc", "8f", 0, 0.3609, 0.5377], ["As", "4c", 0, 0.8072, 0.25], ["S", "4a", 0, 0, 0], ["S", "8f", 0, 0.2764, 0.0725], ["S", "8f", 0, 0.4511, 0.6436]], "relaxed_in": "r²SCAN", "starting_structure": "a calculated one from the Alexandria database", "slab": {"atoms": 52, "thickness_A": 21.6, "surface_cell": {"a": 6.31, "b": 7.35, "gamma": 106.9}}}, "ground_state": {"method": "r²SCAN", "program": "dft", "energy_above_hull_meV_per_atom": 9, "magnetic_order": "ferromagnetic", "kind_of_order_is_decided_in_this_method": false}, "notes_on_the_results": {"notes": ["Another cut of this face gives 1.04 J/m², as the mean of its two sides.", "Another cut of this face gives 1.02 J/m², as the mean of its two sides.", "Another cut of this face gives 1.11 J/m².", "The remaining notes are on the crystal's structure and ground state.", "The magnetic order is undecided, since a rougher run with opposed spins, which are slight within the atomic spheres, ended near or below parallel spins and wasn't followed up. DFT often gives a metal weak moments that the real one lacks, so this one's may not be real."]}, "run_times": {"this_property": ["The learned potential PET-OMat, first guess at the structure, which DFT may not use (26 atoms): 9 s on 4 vCPUs (AMD EPYC).", "The learned potential PET-OMat, screening and relaxations of candidate slabs, 4 runs: from 67 s (at most 96 atoms, 1 face) to 2.6 min (at most 96 atoms, 7 faces) on 16 vCPUs (AMD EPYC), summing to 7.4 min.", "r²SCAN relaxation in a fixed cell, 8 runs (spin-polarised, cell with vacuum): from 3.3 min (26 atoms, 60 k-points, 5 steps) to 13 min (52 atoms, 20 k-points, 10 steps) on 16 vCPUs (AMD EPYC), summing to 52 min.", "r²SCAN single point, 13 runs (spin-polarised): from 2.8 min (52 atoms, 45 k-points, cell with vacuum) to 20 min (52 atoms, 72 k-points, cell with vacuum) on 16 vCPUs (AMD EPYC), summing to 80 min.", "Together these used 37 vCPU-hours.", "These runs were for 8 cuts of its faces together."]}}